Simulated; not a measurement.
{"what": "The passage of one Nb atom through monolayer 1H-NbS₂ with two S vacancies, one in each face and as close as they can be.", "series": ["Metals through monolayer 1H-NbS₂ with two S vacancies, one in each face and as close as they can be (the metal changes)", "Nb through openings in monolayer 1H-NbS₂ (the opening changes)", "Nb through sheets with two chalcogen vacancies, one in each face and as close as they can be (the sheet changes)"], "method": "Plane-wave PAW DFT in our DFT code, with a smooth cutoff about 330 eV, Gaussian smearing of 0.1 eV, a dipole correction and a search for lower electronic states at each minimum and top. Structures, and every value that names no other method, are from rev-vdW-DF2 on a shifted 2×2 k-mesh, at its own lattice constant. The values of r²SCAN+rVV10, RPBE are single points at those structures, and not their own minima or saddles. RPBE has no dispersion. In our tests r²SCAN+rVV10 made cells of this sheet magnetic with no guest, which is probably false and makes that method's values noisy. Each value under energies includes the change that rev-vdW-DF2 gave on a shifted 4×4 k-mesh. The periodic cell is neutral, with one guest, and the sheet free-standing, with no substrate, metal film or field. Energies are static, with no zero-point or thermal terms, and with collinear spin and no spin–orbit coupling.", "search": "The learned potential PET-MAD-S 1.6 proposed the structures: it dropped the atom on up to ten spots of each face (or of one, where they're alike) and put it at 16 random places in the sheet, all within 2.5 Å of the defect's middle, and relaxed 14 ways through, of which 1 had its minima relaxed in DFT. The minima and tops given here were then relaxed in rev-vdW-DF2, with every atom free and the cell fixed, the tops by a climbing elastic band. The atom was also dropped into the widest channel in rev-vdW-DF2 itself. The path is the lowest over all those hops, which may be joined through copies by symmetry. Hops that looked far lower than the highest weren't climbed. No path was tried on which the atom stays behind in place of one of the sheet's, so a lower route may exist. The landings and the path were chosen on the coarser k-mesh. In choosing the deepest minimum, one more within 0.15 eV of the lowest was also compared on the finer one.", "lab_check": "The barriers are unchecked, as we found no measured one for a metal's passage through a known opening. Against related measurements, mostly on supported sheets or bulk crystals, r²SCAN+rVV10 missed two of our marks. Taking a top under the free atom's energy plus 0.3 eV as passable, it gave 4 of 5 reported outcomes (3 of them inferred with DFT's help), but not the only one that was blocked, Au at bilayer silica. For K on graphene it gave a binding 46% (0.46 eV) stronger, and a height just over 7% lower, than those on graphite, against marks of 25% and 7%. It met our marks on 6 bond lengths in graphene's holes (1.2% off on average; 4 are EXAFS fits of N-doped carbon powders) and on adatoms' sites and magnetism (5 of 6 right, but not Co's site).", "known_errors": "The search can miss a lower path or minimum. A second one, with other random starts and twice the effort, moved 5 of 58 random cases' barriers by over 0.1 eV: one down by 0.4 eV (53%), and four up by 8 to 14%. Another learned potential led DFT to a barrier over 0.1 eV lower in 2 of 27 (by 4 to 5%), and to such a deeper minimum in 1 of 28 (by 7% of its binding). Cells about twice as large moved 10 barriers by 0.05 eV on average (1.5% of their mean, but 45% of the smallest), and their binding energies by up to 7%, though the cases that depend most on the k-mesh weren't among them. In 4 cases VASP, on the same structures, differed by up to 0.02 eV in the barrier (at most 8%) and up to 0.13 eV in the binding energy (29% of that one).", "definitions": "A minimum counts if the guest has pulled none of the sheet's atoms from its place and lies within 3.3 Å of the defect's axis, or else only where no other was found. A landing is the lowest such one that an atom dropped from that side relaxed into, which can lie within the sheet, or at which the proposed paths stopped at over 2.1 Å from the middle on that side, if the way from there has the same top. A barrier is the path's top over that landing, so it leaves out the energy to get away again afterwards. The binding energy is the free atom's and the empty sheet's, less that of the deepest minimum that counts, which needn't lie on the path. A height is over the sheet's middle plane, as that lies about the atom. The solid metal is bcc Nb.", "empty_sheet": {"cell": "Nb16S30", "unstrained_lattice_constant_A": 3.332, "faces_are_alike": true, "widest_straight_channel_radius_to_the_nuclei_A": 1.89, "cell_moment_muB": {"rev-vdW-DF2": 0.0, "r²SCAN+rVV10": 1.86, "RPBE": 0.59}, "work_function_of_the_upper_face_eV": 6.1, "about": "This is the lowest form that was found from starts near the plain cut. One whose atoms have hopped to other sites could be lower.", "largest_move_as_the_opening_relaxed_A": 0.08}, "free_atom_moment_muB": {"rev-vdW-DF2": 5.0, "r²SCAN+rVV10": 5.0, "RPBE": 5.0}, "outcome": "A trap lies on the path, out of which the atom has to climb about 1.9 eV in rev-vdW-DF2, more than the barrier from above.", "energies": {"barrier_from_above_eV": {"rev-vdW-DF2": 1.51, "r²SCAN+rVV10": 1.68, "RPBE": 1.47}, "binding_energy_eV": {"rev-vdW-DF2": 7.02, "r²SCAN+rVV10": 6.47, "RPBE": 6.01}, "top_over_the_free_atom_eV": {"rev-vdW-DF2": -5.51, "r²SCAN+rVV10": -4.79, "RPBE": -4.54}, "deepest_minimum_over_the_solid_metal_eV": {"rev-vdW-DF2": 0.32}, "top_over_the_solid_metal_eV": {"rev-vdW-DF2": 1.84}, "deepest_minimum_over_an_adatom_on_the_perfect_sheet_eV": {"rev-vdW-DF2": 0.4, "r²SCAN+rVV10": -0.11, "RPBE": 0.35}, "top_over_an_adatom_on_the_perfect_sheet_eV": {"rev-vdW-DF2": 1.92, "r²SCAN+rVV10": 1.57, "RPBE": 1.82}}, "agreement": {"barrier_from_above": "The 3 functionals span 0.21 eV (14% of rev-vdW-DF2's value), and agree on the sign.", "binding_energy": "The 3 functionals span 1.01 eV (14% of rev-vdW-DF2's value), and agree on the sign.", "top_over_the_free_atom": "The 3 functionals span 0.97 eV (18% of rev-vdW-DF2's value), and agree on the sign."}, "landing_from_above": {"height_A": 1.67, "nearest_neighbours_A": {"S": [2.43, 2.57, 2.87], "Nb": [2.51, 2.86, 3.03]}, "guest_hirshfeld_moment_muB": 0.0, "guest_bader_charge_e": 0.65, "largest_move_of_a_sheet_atom_A": 0.66, "cell_moment_muB": {"rev-vdW-DF2": 0.0, "r²SCAN+rVV10": 0.89, "RPBE": 0.0}, "work_function_of_the_upper_face_eV": 5.78}, "top_of_the_path": {"height_A": -1.21, "nearest_neighbours_A": {"S": [2.38, 2.38], "Nb": [2.71, 2.96, 3.08, 3.44]}, "guest_hirshfeld_moment_muB": 0.0, "guest_bader_charge_e": 0.74, "sheet_bonds_opened": ["Nb–S from 2.43 to 3.69 Å", "Nb–S from 2.53 to 4.28 Å"], "sheet_bonds_made": ["Nb–S from 4.16 to 2.55 Å"], "largest_move_of_a_sheet_atom_A": 1.67, "cell_moment_muB": {"rev-vdW-DF2": 0.0, "r²SCAN+rVV10": 1.2, "RPBE": 0.0}, "work_function_of_the_upper_face_eV": 5.93, "energy_of_bending_the_sheet_alone_eV": 2.56}, "lower_minimum_with_an_atom_of_the_sheet_out_of_its_place": {"under_the_deepest_that_counts_eV": 0.36, "height_A": -0.84, "from_the_axis_A": 1.95, "nearest_neighbours_A": {"S": [2.32, 2.48, 2.53, 2.54, 2.75], "Nb": [2.73, 2.92, 3.12, 3.25]}, "sheet_bonds_opened": ["Nb–S from 2.43 to 4.22 Å", "Nb–S from 2.53 to 5.08 Å", "Nb–S from 2.49 to 3.43 Å"], "sheet_bonds_made": ["Nb–S from 4.16 to 2.51 Å", "Nb–S from 5.22 to 2.52 Å", "Nb–S from 4.10 to 2.40 Å"]}, "path": {"about": "From above to below, in rev-vdW-DF2, without the finer mesh. Energies count from the landing from above, and the images' include the smearing's entropy.", "steps": [{"minimum_eV": 0.0, "height_A": 1.67, "nearest_neighbours_A": {"S": [2.43, 2.57, 2.87], "Nb": [2.51, 2.86, 3.03]}}, {"hop": "climbed", "top_eV": 0.23, "images_height_A": [1.67, 1.69, 1.69, 1.71, 1.71], "images_eV": [0.0, 0.1, 0.23, 0.15, 0.11], "images_cell_moment_muB": [0, 0, 0, 0, 0]}, {"minimum_eV": 0.11, "height_A": 1.71, "nearest_neighbours_A": {"S": [2.43, 2.44, 2.45], "Nb": [2.65, 2.67, 3.22, 3.34]}}, {"hop": "climbed", "top_eV": 1.06, "images_height_A": [1.71, 1.76, 1.71, 1.68, 1.47, 1.29, 1.29], "images_eV": [0.11, 0.25, 0.51, 0.74, 1.06, 0.55, 0.44], "images_cell_moment_muB": [0, 0, 0, 0, 0, 0, 0]}, {"minimum_eV": 0.42, "height_A": 1.29, "nearest_neighbours_A": {"S": [2.44, 2.48, 2.49, 2.5, 2.55], "Nb": [2.61, 2.87, 3.19, 3.27]}}, {"hop": "climbed", "top_eV": 1.29, "images_height_A": [1.29, 1.3, 1.16, 0.46, -0.01, -0.25, -0.46, -0.7, -0.84], "images_eV": [0.44, 0.55, 0.78, 1.3, 1.01, 0.51, 0.26, -0.07, -0.35], "images_cell_moment_muB": [0, 0, 0, 0, 0, 0, 0, 0, 0]}, {"minimum_eV": -0.36, "height_A": -0.84, "nearest_neighbours_A": {"S": [2.32, 2.48, 2.53, 2.54, 2.75], "Nb": [2.73, 2.92, 3.12, 3.25]}}, {"hop": "climbed", "top_eV": 1.52, "images_height_A": [-0.84, -0.68, -0.39, -0.33, -0.66, -1.21, -1.52, -1.6, -1.67], "images_eV": [-0.35, -0.12, -0.01, 0.62, 0.55, 1.53, 1.17, 0.51, 0.0], "images_cell_moment_muB": [0, 0, 0, 0, 0, 0, 0, 0, 0], "its_dips_relaxed": [{"minimum_eV": 0.55, "height_A": -0.66, "nearest_neighbours_A": {"S": [2.34, 2.42, 2.44], "Nb": [2.76, 2.99, 3.08, 3.34, 3.48]}}]}, {"minimum_eV": 0.0, "height_A": -1.67, "nearest_neighbours_A": {"S": [2.43, 2.57, 2.87], "Nb": [2.51, 2.86, 3.03]}}], "crosses_this_far_from_the_axis_A": 1.4}, "structures": {"about": "Cartesian positions in Å, from rev-vdW-DF2, of the guest and of 24 of the sheet's atoms about its way.", "cell": [[13.329, 0.0, 0.0], [-6.664, 11.543, 0.0], [0.0, 0.0, 17.0]], "empty": ["Nb -1.64 0.95 0.00", "Nb -3.34 3.89 0.00", "S -1.66 2.81 1.55", "S -1.66 2.81 -1.55", "Nb 0.00 -1.89 0.00", "S 1.60 -2.84 1.55", "S 1.60 -2.84 -1.55", "Nb 1.64 0.94 0.00", "S 3.26 0.03 1.55", "S 3.26 0.03 -1.55", "Nb -0.01 3.82 0.00", "S 1.65 2.81 1.55", "S 1.65 2.81 -1.55", "Nb 3.32 -1.92 0.00", "Nb 3.34 3.89 0.00", "Nb -5.04 0.94 0.00", "S -3.26 0.03 1.55", "S -3.26 0.03 -1.55", "S -4.98 2.88 1.55", "S -4.98 2.88 -1.55", "Nb -1.69 -4.84 0.00", "Nb -3.31 -1.91 0.00", "S -1.61 -2.84 1.55", "S -1.61 -2.84 -1.55"], "landing_from_above": ["Nb -0.90 0.23 1.54", "Nb -2.00 1.12 -0.53", "Nb -3.37 3.82 -0.06", "S -1.66 2.68 1.50", "S -1.60 3.09 -1.77", "Nb 0.11 -1.90 -0.08", "S 1.66 -2.84 1.54", "S 1.69 -2.89 -1.60", "Nb 1.66 0.84 0.06", "S 3.30 -0.03 1.59", "S 3.28 0.01 -1.54", "Nb 0.02 3.77 0.03", "S 1.60 2.72 1.65", "S 1.67 2.78 -1.47", "Nb 3.36 -1.94 -0.01", "Nb 3.31 3.84 0.12", "Nb -5.05 1.02 -0.11", "S -3.33 0.06 1.46", "S -3.53 -0.14 -1.81", "S -4.98 2.87 1.55", "S -5.06 2.95 -1.63", "Nb -1.66 -4.73 0.11", "Nb -3.28 -1.91 -0.03", "S -1.53 -2.57 1.66", "S -1.60 -2.85 -1.55"], "top_of_the_path": ["Nb -1.17 0.64 -0.93", "Nb -2.31 1.99 1.13", "Nb -3.69 4.06 -0.62", "S -1.01 3.10 2.59", "S -1.66 2.96 -1.11", "Nb 0.05 -1.91 -0.03", "S 1.64 -2.91 1.52", "S 1.62 -2.78 -1.63", "Nb 1.68 0.81 0.22", "S 3.42 -0.06 1.62", "S 3.19 0.02 -1.50", "Nb 0.09 3.80 0.40", "S 1.87 2.75 1.71", "S 1.44 2.64 -1.38", "Nb 3.33 -1.95 -0.01", "Nb 3.31 3.81 0.01", "Nb -5.05 0.85 -0.20", "S -3.43 -0.08 1.52", "S -3.28 -0.09 -1.77", "S -4.71 2.83 1.32", "S -5.16 2.76 -1.91", "Nb -1.71 -4.87 -0.08", "Nb -3.28 -1.95 -0.12", "S -1.62 -2.86 1.46", "S -1.56 -2.88 -1.63"]}, "run_times": ["relaxation with rev-vdW-DF2 in our DFT code (3 atoms): 11 s on 8 vCPUs (AMD EPYC).", "starting structures, relaxed by the learned potential PET-MAD-S 1.6 (46 atoms): 42 s on 4 vCPUs (AMD EPYC).", "rev-vdW-DF2 relaxations in our DFT code, with searches for lower electronic states, 23 runs (46 to 47 atoms): 75 to 683 s each on 16 vCPUs (AMD EPYC, Intel Xeon).", "a search for resting places and paths, by the learned potential PET-MAD-S 1.6 (47 atoms): 915 s on 8 vCPUs (AMD EPYC).", "rev-vdW-DF2 climbing elastic band in our DFT code, with a search for lower electronic states at its top, 4 runs (47 atoms): 274 to 644 s each on 16 vCPUs (AMD EPYC, Intel Xeon).", "single points in our DFT code, with searches for lower electronic states, by rev-vdW-DF2, r²SCAN+rVV10, RPBE, 5 runs (1 to 47 atoms): 132 to 2,147 s each on 16 vCPUs (AMD EPYC, AMD EPYC 9755, Intel Xeon).", "single points in our DFT code, with searches for lower electronic states, by rev-vdW-DF2 (46 atoms): 62 s on 16 vCPUs (AMD EPYC).", "rev-vdW-DF2 relaxation of the solid metal in our DFT code (1 atoms): 31 s on 8 vCPUs (Intel Xeon)."]}